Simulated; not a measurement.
{"material": "amorphous Ca₀.₉Hf₀.₁O₁.₁ on GaN", "family": "amorphous insulators on GaN and silicon carbide", "design": {"channel": "GaN", "host": "Ca", "guest": "Hf", "share": 0.1, "nitrogen": 0}, "what": "one periodic stack of partly crystallised Ca₀.₉Hf₀.₁O₁.₁ and GaN(0001), with two interfaces", "formula": "Ca50Ga120Hf5H18N120O69", "method": "Quenched from the melt with the learned potential PET-MAD, and partly relaxed in r²SCAN with the channel's inner planes held. The barriers use this stack's line-up, HSE06 edges for the channel, and dielectric-dependent PBE0 edges for the vibrating glass. The channel is two mirrored halves, whose backs are capped with hydrogen and face each other across a gap.", "check_against_measurements": {"summary": "Barriers for holes were compared with 18 photoemission values from three groups, mostly of simple oxides on GaN. A change of insulator within one group's values was 0.63 eV off, against 1.03 eV for predicting no change, but among the metal oxides alone it was hardly better than predicting no change. Barriers for electrons failed the same check (1.6 eV off, no better than no change), and oxynitrides, the interface's own dipole and the other properties are unchecked.", "properties": {"barrier for holes": {"bar": "missed, with an error in a change of 0.63 eV, where 0.5 was allowed and predicting no change gives 1.03", "least_change_taken_as_resolved": "0.65 eV"}}, "failed": {"barrier for electrons": "an error in a change of 1.63 eV, against a bar of 0.50 and 1.60 for predicting no change"}}, "known_limit": "Against 12 measured cases on GaN and SiC, ten of this method's conduction edges were within about 0.8 eV, as often high as low. MgO's was about 3 eV too low, and that of an oxide of Al and Ti 1.5 eV too high. So a change in the barrier for electrons between insulators was no better than predicting none.", "caveats": ["By our own rule, a cell is partly crystallised if its cations' strongest Bragg peak is over half a perfect crystal's. Glassy ones have 0.15 to 0.4 of it, and some lie between.", "The hybrid's gaps of these glasses can miss those of real films by about 2 eV either way. Silica's is 9.9 eV against a measured 8.9 (Afanas'ev and Stesmans, 2000), and MgO's barriers on GaN are 2.3 eV for holes and 0.1 for electrons, against a measured 1.2 and 2.8 (Supardan and colleagues, 2019)."], "quench_ps": 13.8, "partly_crystallised": true, "strongest_bragg_peak_of_the_cations": 0.801, "barriers_ev": {"electrons": 0.85, "holes": 0.911}, "r2scan_gap_at_one_k_point_ev": 2.096, "largest_force_left_ev_angstrom": 0.063, "structure_from_learned_potential": {"lattice_angstrom": [[9.567, 5.524, 0.0], [-9.567, 5.524, 0.0], [0.0, 0.0, 50.305]], "sites_fractional": [["Ga", 0.9961, 0.5129, 0.5596], ["Ga", 0.1911, 0.8434, 0.5604], ["Ga", 0.9942, 0.9895, 0.5593], ["Ga", 0.1655, 0.3376, 0.559], ["Ga", 0.3326, 0.6599, 0.5593], ["Ga", 0.3297, 0.18, 0.5591], ["Ga", 0.5181, 0.5095, 0.5595], ["Ga", 0.667, 0.8374, 0.549], ["Ga", 0.5094, 0.0003, 0.5593], ["Ga", 0.6574, 0.32, 0.5593], ["Ga", 0.8411, 0.6676, 0.5521], ["Ga", 0.8441, 0.1732, 0.5585], ["N", 0.1719, 0.6705, 0.546], ["N", 0.3461, 0.0143, 0.5464], ["N", 0.1551, 0.1629, 0.5455], ["N", 0.3431, 0.5002, 0.5463], ["N", 0.4955, 0.8283, 0.5442], ["N", 0.5027, 0.3379, 0.5453], ["N", 0.6772, 0.6747, 0.5433], ["N", 0.8368, 0.0014, 0.5442], ["N", 0.6725, 0.164, 0.5452], ["N", 0.823, 0.4928, 0.5448], ["N", 0.0132, 0.8327, 0.5459], ["N", 0.0027, 0.3467, 0.5454], ["Ga", 0.167, 0.667, 0.507], ["Ga", 0.3353, 0.0027, 0.5072], ["Ga", 0.1656, 0.1669, 0.5068], ["Ga", 0.3345, 0.4998, 0.5071], ["Ga", 0.4963, 0.8327, 0.5052], ["Ga", 0.5003, 0.3335, 0.5067], ["Ga", 0.6661, 0.665, 0.5043], ["Ga", 0.8366, 0.0031, 0.5052], ["Ga", 0.6674, 0.1662, 0.5066], ["Ga", 0.832, 0.4965, 0.5057], ["Ga", 0.004, 0.8354, 0.5061], ["Ga", 0.0009, 0.3357, 0.5069], ["N", 0.0, 0.5, 0.4934], ["N", 0.1667, 0.8333, 0.4934], ["N", 0.0, 0.0, 0.4934], ["N", 0.1667, 0.3333, 0.4934], ["N", 0.3333, 0.6667, 0.4934], ["N", 0.3333, 0.1667, 0.4934], ["N", 0.5, 0.5, 0.4934], ["N", 0.6667, 0.8333, 0.4934], ["N", 0.5, 0.0, 0.4934], ["N", 0.6667, 0.3333, 0.4934], ["N", 0.8333, 0.6667, 0.4934], ["N", 0.8333, 0.1667, 0.4934], ["Ga", 0.0, 0.5, 0.4545], ["Ga", 0.1667, 0.8333, 0.4545], ["Ga", 0.0, 0.0, 0.4545], ["Ga", 0.1667, 0.3333, 0.4545], ["Ga", 0.3333, 0.6667, 0.4545], ["Ga", 0.3333, 0.1667, 0.4545], ["Ga", 0.5, 0.5, 0.4545], ["Ga", 0.6667, 0.8333, 0.4545], ["Ga", 0.5, 0.0, 0.4545], ["Ga", 0.6667, 0.3333, 0.4545], ["Ga", 0.8333, 0.6667, 0.4545], ["Ga", 0.8333, 0.1667, 0.4545], ["N", 0.1667, 0.6667, 0.4418], ["N", 0.3333, 1.0, 0.4418], ["N", 0.1667, 0.1667, 0.4418], ["N", 0.3333, 0.5, 0.4418], ["N", 0.5, 0.8333, 0.4418], ["N", 0.5, 0.3333, 0.4418], ["N", 0.6667, 0.6667, 0.4418], ["N", 0.8333, 1.0, 0.4418], ["N", 0.6667, 0.1667, 0.4418], ["N", 0.8333, 0.5, 0.4418], ["N", 0.0, 0.8333, 0.4418], ["N", 1.0, 0.3333, 0.4418], ["Ga", 0.1667, 0.6667, 0.4029], ["Ga", 0.3333, 1.0, 0.4029], ["Ga", 0.1667, 0.1667, 0.4029], ["Ga", 0.3333, 0.5, 0.4029], ["Ga", 0.5, 0.8333, 0.4029], ["Ga", 0.5, 0.3333, 0.4029], ["Ga", 0.6667, 0.6667, 0.4029], ["Ga", 0.8333, 1.0, 0.4029], ["Ga", 0.6667, 0.1667, 0.4029], ["Ga", 0.8333, 0.5, 0.4029], ["Ga", 0.0, 0.8333, 0.4029], ["Ga", 1.0, 0.3333, 0.4029], ["N", 0.0, 0.5, 0.3901], ["N", 0.1667, 0.8333, 0.3901], ["N", 0.0, 0.0, 0.3901], ["N", 0.1667, 0.3333, 0.3901], ["N", 0.3333, 0.6667, 0.3901], ["N", 0.3333, 0.1667, 0.3901], ["N", 0.5, 0.5, 0.3901], ["N", 0.6667, 0.8333, 0.3901], ["N", 0.5, 0.0, 0.3901], ["N", 0.6667, 0.3333, 0.3901], ["N", 0.8333, 0.6667, 0.3901], ["N", 0.8333, 0.1667, 0.3901], ["Ga", 0.0, 0.5, 0.3512], ["Ga", 0.1667, 0.8333, 0.3512], ["Ga", 0.0, 0.0, 0.3512], ["Ga", 0.1667, 0.3333, 0.3512], ["Ga", 0.3333, 0.6667, 0.3512], ["Ga", 0.3333, 0.1667, 0.3512], ["Ga", 0.5, 0.5, 0.3512], ["Ga", 0.6667, 0.8333, 0.3512], ["Ga", 0.5, 0.0, 0.3512], ["Ga", 0.6667, 0.3333, 0.3512], ["Ga", 0.8333, 0.6667, 0.3512], ["Ga", 0.8333, 0.1667, 0.3512], ["N", 0.1667, 0.6667, 0.3385], ["N", 0.3333, 1.0, 0.3385], ["N", 0.1667, 0.1667, 0.3385], ["N", 0.3333, 0.5, 0.3385], ["N", 0.5, 0.8333, 0.3385], ["N", 0.5, 0.3333, 0.3385], ["N", 0.6667, 0.6667, 0.3385], ["N", 0.8333, 1.0, 0.3385], ["N", 0.6667, 0.1667, 0.3385], ["N", 0.8333, 0.5, 0.3385], ["N", 0.0, 0.8333, 0.3385], ["N", 1.0, 0.3333, 0.3385], ["H", 0.3333, 1.0, 0.3182], ["H", 0.1667, 0.1667, 0.3182], ["H", 0.3333, 0.5, 0.3182], ["H", 0.5, 0.8333, 0.3182], ["H", 0.6667, 0.6667, 0.3182], ["H", 0.6667, 0.1667, 0.3182], ["H", 0.8333, 0.5, 0.3182], ["H", 0.0, 0.8333, 0.3182], ["H", 1.0, 0.3333, 0.3182], ["Ga", 0.0029, 0.5079, 0.9966], ["Ga", 0.1749, 0.8344, 0.9975], ["Ga", 0.0016, 0.9929, 0.0074], ["Ga", 0.1611, 0.333, 0.9984], ["Ga", 0.3415, 0.666, 0.9974], ["Ga", 0.3368, 0.1652, 0.0064], ["Ga", 0.496, 0.4948, 0.997], ["Ga", 0.6683, 0.8328, 0.0074], ["Ga", 0.5075, 0.0041, 0.9983], ["Ga", 0.674, 0.3355, 0.9976], ["Ga", 0.8272, 0.6721, 0.9987], ["Ga", 0.8336, 0.1649, 0.0001], ["N", 0.1755, 0.6692, 0.0115], ["N", 0.3389, 0.9998, 0.0129], ["N", 0.1675, 0.1651, 0.0127], ["N", 0.3315, 0.4946, 0.0119], ["N", 0.503, 0.8373, 0.0131], ["N", 0.5041, 0.3334, 0.0118], ["N", 0.658, 0.6606, 0.0137], ["N", 0.8381, 0.9987, 0.0146], ["N", 0.6694, 0.1691, 0.0129], ["N", 0.8328, 0.5063, 0.0113], ["N", 0.0046, 0.8287, 0.0133], ["N", 0.997, 0.3358, 0.012], ["Ga", 0.1676, 0.666, 0.0503], ["Ga", 0.3338, 0.9976, 0.0519], ["Ga", 0.1675, 0.169, 0.0529], ["Ga", 0.3337, 0.5001, 0.0505], ["Ga", 0.4975, 0.8333, 0.0521], ["Ga", 0.5035, 0.336, 0.0515], ["Ga", 0.6656, 0.6636, 0.0523], ["Ga", 0.8336, 0.0016, 0.0537], ["Ga", 0.6665, 0.1673, 0.0512], ["Ga", 0.8339, 0.5003, 0.0503], ["Ga", 0.0007, 0.8297, 0.0522], ["Ga", 0.9997, 0.3351, 0.0508], ["N", 0.0, 0.5, 0.0644], ["N", 0.1667, 0.8333, 0.0644], ["N", 0.0, 0.0, 0.0644], ["N", 0.1667, 0.3333, 0.0644], ["N", 0.3333, 0.6667, 0.0644], ["N", 0.3333, 0.1667, 0.0644], ["N", 0.5, 0.5, 0.0644], ["N", 0.6667, 0.8333, 0.0644], ["N", 0.5, 0.0, 0.0644], ["N", 0.6667, 0.3333, 0.0644], ["N", 0.8333, 0.6667, 0.0644], ["N", 0.8333, 0.1667, 0.0644], ["Ga", 0.0, 0.5, 0.1033], ["Ga", 0.1667, 0.8333, 0.1033], ["Ga", 0.0, 0.0, 0.1033], ["Ga", 0.1667, 0.3333, 0.1033], ["Ga", 0.3333, 0.6667, 0.1033], ["Ga", 0.3333, 0.1667, 0.1033], ["Ga", 0.5, 0.5, 0.1033], ["Ga", 0.6667, 0.8333, 0.1033], ["Ga", 0.5, 0.0, 0.1033], ["Ga", 0.6667, 0.3333, 0.1033], ["Ga", 0.8333, 0.6667, 0.1033], ["Ga", 0.8333, 0.1667, 0.1033], ["N", 0.1667, 0.6667, 0.116], ["N", 0.3333, 1.0, 0.116], ["N", 0.1667, 0.1667, 0.116], ["N", 0.3333, 0.5, 0.116], ["N", 0.5, 0.8333, 0.116], ["N", 0.5, 0.3333, 0.116], ["N", 0.6667, 0.6667, 0.116], ["N", 0.8333, 1.0, 0.116], ["N", 0.6667, 0.1667, 0.116], ["N", 0.8333, 0.5, 0.116], ["N", 0.0, 0.8333, 0.116], ["N", 1.0, 0.3333, 0.116], ["Ga", 0.1667, 0.6667, 0.1549], ["Ga", 0.3333, 1.0, 0.1549], ["Ga", 0.1667, 0.1667, 0.1549], ["Ga", 0.3333, 0.5, 0.1549], ["Ga", 0.5, 0.8333, 0.1549], ["Ga", 0.5, 0.3333, 0.1549], ["Ga", 0.6667, 0.6667, 0.1549], ["Ga", 0.8333, 1.0, 0.1549], ["Ga", 0.6667, 0.1667, 0.1549], ["Ga", 0.8333, 0.5, 0.1549], ["Ga", 0.0, 0.8333, 0.1549], ["Ga", 1.0, 0.3333, 0.1549], ["N", 0.0, 0.5, 0.1676], ["N", 0.1667, 0.8333, 0.1676], ["N", 0.0, 0.0, 0.1676], ["N", 0.1667, 0.3333, 0.1676], ["N", 0.3333, 0.6667, 0.1676], ["N", 0.3333, 0.1667, 0.1676], ["N", 0.5, 0.5, 0.1676], ["N", 0.6667, 0.8333, 0.1676], ["N", 0.5, 0.0, 0.1676], ["N", 0.6667, 0.3333, 0.1676], ["N", 0.8333, 0.6667, 0.1676], ["N", 0.8333, 0.1667, 0.1676], ["Ga", 0.0, 0.5, 0.2065], ["Ga", 0.1667, 0.8333, 0.2065], ["Ga", 0.0, 0.0, 0.2065], ["Ga", 0.1667, 0.3333, 0.2065], ["Ga", 0.3333, 0.6667, 0.2065], ["Ga", 0.3333, 0.1667, 0.2065], ["Ga", 0.5, 0.5, 0.2065], ["Ga", 0.6667, 0.8333, 0.2065], ["Ga", 0.5, 0.0, 0.2065], ["Ga", 0.6667, 0.3333, 0.2065], ["Ga", 0.8333, 0.6667, 0.2065], ["Ga", 0.8333, 0.1667, 0.2065], ["N", 0.1667, 0.6667, 0.2192], ["N", 0.3333, 1.0, 0.2192], ["N", 0.1667, 0.1667, 0.2192], ["N", 0.3333, 0.5, 0.2192], ["N", 0.5, 0.8333, 0.2192], ["N", 0.5, 0.3333, 0.2192], ["N", 0.6667, 0.6667, 0.2192], ["N", 0.8333, 1.0, 0.2192], ["N", 0.6667, 0.1667, 0.2192], ["N", 0.8333, 0.5, 0.2192], ["N", 0.0, 0.8333, 0.2192], ["N", 1.0, 0.3333, 0.2192], ["H", 0.3333, 1.0, 0.2395], ["H", 0.1667, 0.1667, 0.2395], ["H", 0.3333, 0.5, 0.2395], ["H", 0.5, 0.8333, 0.2395], ["H", 0.6667, 0.6667, 0.2395], ["H", 0.6667, 0.1667, 0.2395], ["H", 0.8333, 0.5, 0.2395], ["H", 0.0, 0.8333, 0.2395], ["H", 1.0, 0.3333, 0.2395], ["Ca", 0.9592, 0.9344, 0.6712], ["Ca", 0.2145, 0.3652, 0.8782], ["O", 0.9556, 0.9194, 0.7483], ["O", 0.299, 0.9456, 0.752], ["Ca", 0.1918, 0.0395, 0.9035], ["Ca", 0.2965, 0.2638, 0.6714], ["O", 0.1812, 0.036, 0.6471], ["O", 0.5056, 0.4862, 0.9612], ["O", 0.9703, 0.5727, 0.5934], ["O", 0.8417, 0.3745, 0.6483], ["Ca", 0.9848, 0.7262, 0.9437], ["O", 0.5137, 0.3663, 0.6466], ["O", 0.1371, 0.3019, 0.9634], ["O", 0.3277, 0.2866, 0.7512], ["Ca", 0.1628, 0.704, 0.8804], ["Ca", 0.1773, 0.7033, 0.7233], ["Ca", 0.7144, 0.1517, 0.6186], ["O", 0.713, 0.0941, 0.8537], ["O", 0.5712, 0.1824, 0.9122], ["Ca", 0.1716, 0.0374, 0.7244], ["O", 0.753, 0.8178, 0.6957], ["O", 0.0737, 0.1525, 0.7001], ["O", 0.1601, 0.3648, 0.5943], ["O", 0.8418, 0.0322, 0.6468], ["Ca", 0.3078, 0.4624, 0.9387], ["Ca", 0.6239, 0.9246, 0.6752], ["O", 0.874, 0.1607, 0.5933], ["Ca", 0.1866, 0.3777, 0.7234], ["Ca", 0.7811, 0.1677, 0.7795], ["Ca", 0.9235, 0.2698, 0.8383], ["Ca", 0.3008, 0.6136, 0.6731], ["O", 0.0313, 0.1623, 0.8595], ["O", 0.0671, 0.8134, 0.6977], ["Ca", 0.4002, 0.8034, 0.7706], ["Ca", 0.0207, 0.9793, 0.834], ["Ca", 0.5286, 0.3639, 0.9246], ["O", 0.5429, 0.9615, 0.5939], ["Ca", 0.9754, 0.1243, 0.9404], ["O", 0.4234, 0.7886, 0.8534], ["O", 0.5161, 0.0078, 0.9623], ["O", 0.9577, 0.6199, 0.9049], ["O", 0.2034, 0.7181, 0.6447], ["O", 0.0666, 0.4906, 0.6968], ["Ca", 0.8541, 0.0412, 0.7257], ["Ca", 0.0974, 0.4959, 0.617], ["O", 0.683, 0.3186, 0.9613], ["O", 0.9531, 0.9286, 0.5946], ["O", 0.421, 0.1797, 0.7026], ["O", 0.4861, 0.0175, 0.6448], ["Ca", 0.7729, 0.4976, 0.777], ["O", 0.2958, 0.2743, 0.9113], ["O", 0.8679, 0.042, 0.8028], ["O", 0.3905, 0.5366, 0.855], ["O", 0.6018, 0.2727, 0.7519], ["O", 0.8022, 0.1025, 0.9663], ["Ca", 0.8526, 0.7107, 0.7241], ["Ca", 0.5206, 0.0481, 0.7262], ["O", 0.2234, 0.4317, 0.8013], ["Ca", 0.6252, 0.2692, 0.6728], ["O", 0.8697, 0.3844, 0.8015], ["O", 0.7392, 0.1563, 0.6992], ["O", 0.7062, 0.4669, 0.7016], ["Ca", 0.6264, 0.5898, 0.6747], ["Ca", 0.7804, 0.8308, 0.7802], ["Ca", 0.742, 0.8247, 0.6191], ["O", 0.9563, 0.9432, 0.912], ["Ca", 0.0916, 0.8377, 0.7781], ["Ca", 0.8599, 0.377, 0.7236], ["O", 0.5549, 0.8522, 0.9079], ["Ca", 0.0814, 0.4926, 0.7767], ["O", 0.8799, 0.7116, 0.7978], ["Ca", 0.0979, 0.1933, 0.7842], ["Ca", 0.6198, 0.7192, 0.9442], ["O", 0.4871, 0.7135, 0.8005], ["Ca", 0.8289, 0.0356, 0.885], ["Ca", 0.9584, 0.2636, 0.6706], ["O", 0.5891, 0.5654, 0.5939], ["Hf", 0.3034, 0.6084, 0.8277], ["Ca", 0.9991, 0.6306, 0.8265], ["O", 0.3283, 0.6563, 0.5962], ["O", 0.3081, 0.2264, 0.5932], ["Hf", 0.5207, 0.7001, 0.8806], ["O", 0.5778, 0.5961, 0.9064], ["O", 0.1966, 0.393, 0.6505], ["O", 0.8404, 0.701, 0.6434], ["O", 0.62, 0.5472, 0.7521], ["Ca", 0.3725, 0.45, 0.6144], ["O", 0.8165, 0.7435, 0.9665], ["O", 0.9599, 0.5879, 0.7477], ["Ca", 0.4117, 0.5223, 0.7725], ["O", 0.0056, 0.5434, 0.9619], ["Hf", 0.5178, 0.3746, 0.727], ["O", 0.3968, 0.6787, 0.9629], ["O", 0.9739, 0.2681, 0.751], ["O", 0.8538, 0.2061, 0.9174], ["O", 0.2553, 0.8814, 0.5961], ["Ca", 0.9934, 0.4516, 0.9222], ["Ca", 0.3813, 0.1451, 0.7766], ["O", 0.501, 0.7509, 0.643], ["O", 0.203, 0.7023, 0.8006], ["Ca", 0.0555, 0.8166, 0.6173], ["Hf", 0.6781, 0.1615, 0.9411], ["O", 0.1896, 0.8662, 0.9624], ["O", 0.2919, 0.9078, 0.9003], ["O", 0.177, 0.0543, 0.7985], ["O", 0.7069, 0.8089, 0.8632], ["O", 0.275, 0.5876, 0.7479], ["Ca", 0.639, 0.9031, 0.8299], ["Ca", 0.5072, 0.0064, 0.8811], ["Hf", 0.3929, 0.8276, 0.6198], ["Ca", 0.725, 0.4816, 0.6173], ["Ca", 0.3517, 0.8294, 0.9375], ["Ca", 0.4041, 0.1444, 0.619], ["O", 0.2155, 0.5373, 0.9063], ["O", 0.6331, 0.9767, 0.7565], ["Ca", 0.2854, 0.9286, 0.6727], ["Ca", 0.8606, 0.7389, 0.8856], ["Ca", 0.9657, 0.5944, 0.6693], ["O", 0.3912, 0.8356, 0.698], ["Ca", 0.0546, 0.1496, 0.6142], ["O", 0.4214, 0.4513, 0.7014], ["O", 0.1146, 0.5254, 0.8469], ["O", 0.6299, 0.2777, 0.5951], ["O", 0.0317, 0.803, 0.8551]]}, "structure_after_r2scan": {"lattice_angstrom": [[9.567, 5.524, 0.0], [-9.567, 5.524, 0.0], [0.0, 0.0, 50.305]], "sites_fractional": [["Ga", 0.9929, 0.5119, 0.5593], ["Ga", 0.1872, 0.8424, 0.5603], ["Ga", 0.9918, 0.9894, 0.5592], ["Ga", 0.1638, 0.3367, 0.5588], ["Ga", 0.3297, 0.6595, 0.5594], ["Ga", 0.328, 0.1795, 0.559], ["Ga", 0.5148, 0.5089, 0.5594], ["Ga", 0.6657, 0.8369, 0.5498], ["Ga", 0.5068, 0.9986, 0.5596], ["Ga", 0.6544, 0.319, 0.5594], ["Ga", 0.8394, 0.6664, 0.5529], ["Ga", 0.8419, 0.1738, 0.5587], ["N", 0.1694, 0.6702, 0.5458], ["N", 0.3442, 0.0132, 0.5465], ["N", 0.1534, 0.1623, 0.5454], ["N", 0.3409, 0.5003, 0.5462], ["N", 0.4939, 0.8274, 0.5444], ["N", 0.5006, 0.3379, 0.5452], ["N", 0.6758, 0.6741, 0.5435], ["N", 0.8347, 0.0019, 0.5443], ["N", 0.6696, 0.1629, 0.5453], ["N", 0.8205, 0.4918, 0.5446], ["N", 0.0107, 0.8324, 0.546], ["N", 0.0011, 0.3463, 0.5453], ["Ga", 0.1667, 0.6671, 0.507], ["Ga", 0.3353, 0.0027, 0.5074], ["Ga", 0.1652, 0.1667, 0.5068], ["Ga", 0.3342, 0.4998, 0.5072], ["Ga", 0.4962, 0.8326, 0.5055], ["Ga", 0.5002, 0.3337, 0.5068], ["Ga", 0.6664, 0.6652, 0.5046], ["Ga", 0.8362, 0.0031, 0.5055], ["Ga", 0.6671, 0.1661, 0.5068], ["Ga", 0.8315, 0.4966, 0.5058], ["Ga", 0.0037, 0.8351, 0.5063], ["Ga", 0.0006, 0.3357, 0.5069], ["N", 0.0, 0.5, 0.4934], ["N", 0.1667, 0.8333, 0.4934], ["N", 0.0, 0.0, 0.4934], ["N", 0.1667, 0.3333, 0.4934], ["N", 0.3333, 0.6667, 0.4934], ["N", 0.3333, 0.1667, 0.4934], ["N", 0.5, 0.5, 0.4934], ["N", 0.6667, 0.8333, 0.4934], ["N", 0.5, 0.0, 0.4934], ["N", 0.6667, 0.3333, 0.4934], ["N", 0.8333, 0.6667, 0.4934], ["N", 0.8333, 0.1667, 0.4934], ["Ga", 0.0, 0.5, 0.4545], ["Ga", 0.1667, 0.8333, 0.4545], ["Ga", 0.0, 0.0, 0.4545], ["Ga", 0.1667, 0.3333, 0.4545], ["Ga", 0.3333, 0.6667, 0.4545], ["Ga", 0.3333, 0.1667, 0.4545], ["Ga", 0.5, 0.5, 0.4545], ["Ga", 0.6667, 0.8333, 0.4545], ["Ga", 0.5, 0.0, 0.4545], ["Ga", 0.6667, 0.3333, 0.4545], ["Ga", 0.8333, 0.6667, 0.4545], ["Ga", 0.8333, 0.1667, 0.4545], ["N", 0.1667, 0.6667, 0.4418], ["N", 0.3333, 1.0, 0.4418], ["N", 0.1667, 0.1667, 0.4418], ["N", 0.3333, 0.5, 0.4418], ["N", 0.5, 0.8333, 0.4418], ["N", 0.5, 0.3333, 0.4418], ["N", 0.6667, 0.6667, 0.4418], ["N", 0.8333, 1.0, 0.4418], ["N", 0.6667, 0.1667, 0.4418], ["N", 0.8333, 0.5, 0.4418], ["N", 0.0, 0.8333, 0.4418], ["N", 1.0, 0.3333, 0.4418], ["Ga", 0.1667, 0.6667, 0.4029], ["Ga", 0.3333, 1.0, 0.4029], ["Ga", 0.1667, 0.1667, 0.4029], ["Ga", 0.3333, 0.5, 0.4029], ["Ga", 0.5, 0.8333, 0.4029], ["Ga", 0.5, 0.3333, 0.4029], ["Ga", 0.6667, 0.6667, 0.4029], ["Ga", 0.8333, 1.0, 0.4029], ["Ga", 0.6667, 0.1667, 0.4029], ["Ga", 0.8333, 0.5, 0.4029], ["Ga", 0.0, 0.8333, 0.4029], ["Ga", 1.0, 0.3333, 0.4029], ["N", 0.0, 0.5, 0.3901], ["N", 0.1667, 0.8333, 0.3901], ["N", 0.0, 0.0, 0.3901], ["N", 0.1667, 0.3333, 0.3901], ["N", 0.3333, 0.6667, 0.3901], ["N", 0.3333, 0.1667, 0.3901], ["N", 0.5, 0.5, 0.3901], ["N", 0.6667, 0.8333, 0.3901], ["N", 0.5, 0.0, 0.3901], ["N", 0.6667, 0.3333, 0.3901], ["N", 0.8333, 0.6667, 0.3901], ["N", 0.8333, 0.1667, 0.3901], ["Ga", 0.0, 0.5, 0.3512], ["Ga", 0.1667, 0.8333, 0.3512], ["Ga", 0.0, 0.0, 0.3512], ["Ga", 0.1667, 0.3333, 0.3512], ["Ga", 0.3333, 0.6667, 0.3512], ["Ga", 0.3333, 0.1667, 0.3512], ["Ga", 0.5, 0.5, 0.3512], ["Ga", 0.6667, 0.8333, 0.3512], ["Ga", 0.5, 0.0, 0.3512], ["Ga", 0.6667, 0.3333, 0.3512], ["Ga", 0.8333, 0.6667, 0.3512], ["Ga", 0.8333, 0.1667, 0.3512], ["N", 0.1667, 0.6667, 0.3385], ["N", 0.3333, 1.0, 0.3385], ["N", 0.1667, 0.1667, 0.3385], ["N", 0.3333, 0.5, 0.3385], ["N", 0.5, 0.8333, 0.3385], ["N", 0.5, 0.3333, 0.3385], ["N", 0.6667, 0.6667, 0.3385], ["N", 0.8333, 1.0, 0.3385], ["N", 0.6667, 0.1667, 0.3385], ["N", 0.8333, 0.5, 0.3385], ["N", 0.0, 0.8333, 0.3385], ["N", 1.0, 0.3333, 0.3385], ["H", 0.3333, 1.0, 0.3182], ["H", 0.1667, 0.1667, 0.3182], ["H", 0.3333, 0.5, 0.3182], ["H", 0.5, 0.8333, 0.3182], ["H", 0.6667, 0.6667, 0.3182], ["H", 0.6667, 0.1667, 0.3182], ["H", 0.8333, 0.5, 0.3182], ["H", 0.0, 0.8333, 0.3182], ["H", 1.0, 0.3333, 0.3182], ["Ga", 0.0001, 0.5143, 0.9971], ["Ga", 0.1689, 0.8368, 0.9964], ["Ga", 0.0004, 0.9947, 0.0062], ["Ga", 0.1541, 0.328, 0.999], ["Ga", 0.3403, 0.666, 0.9977], ["Ga", 0.3348, 0.1622, 0.0058], ["Ga", 0.4922, 0.4934, 0.9968], ["Ga", 0.6829, 0.8314, 0.0011], ["Ga", 0.5044, 0.9979, 0.9985], ["Ga", 0.6713, 0.3338, 0.9979], ["Ga", 0.8195, 0.6734, 0.0013], ["Ga", 0.8267, 0.1615, 1.0], ["N", 0.1754, 0.674, 0.0112], ["N", 0.3353, 0.9962, 0.0128], ["N", 0.1674, 0.1647, 0.013], ["N", 0.3261, 0.4918, 0.0115], ["N", 0.5108, 0.8341, 0.0113], ["N", 0.5013, 0.3317, 0.0113], ["N", 0.6498, 0.6542, 0.015], ["N", 0.8389, 0.0014, 0.0146], ["N", 0.6638, 0.1668, 0.013], ["N", 0.8286, 0.5063, 0.0116], ["N", 0.9999, 0.828, 0.013], ["N", 0.9913, 0.337, 0.0115], ["Ga", 0.1683, 0.6675, 0.0501], ["Ga", 0.3336, 0.9972, 0.0517], ["Ga", 0.1671, 0.1684, 0.0527], ["Ga", 0.3331, 0.4998, 0.0504], ["Ga", 0.501, 0.833, 0.0505], ["Ga", 0.503, 0.3361, 0.0512], ["Ga", 0.664, 0.6647, 0.0525], ["Ga", 0.8323, 0.0004, 0.0529], ["Ga", 0.6657, 0.1668, 0.0512], ["Ga", 0.833, 0.5003, 0.0506], ["Ga", 0.0007, 0.8306, 0.0521], ["Ga", 0.9983, 0.3348, 0.0505], ["N", 0.0, 0.5, 0.0644], ["N", 0.1667, 0.8333, 0.0644], ["N", 0.0, 0.0, 0.0644], ["N", 0.1667, 0.3333, 0.0644], ["N", 0.3333, 0.6667, 0.0644], ["N", 0.3333, 0.1667, 0.0644], ["N", 0.5, 0.5, 0.0644], ["N", 0.6667, 0.8333, 0.0644], ["N", 0.5, 0.0, 0.0644], ["N", 0.6667, 0.3333, 0.0644], ["N", 0.8333, 0.6667, 0.0644], ["N", 0.8333, 0.1667, 0.0644], ["Ga", 0.0, 0.5, 0.1033], ["Ga", 0.1667, 0.8333, 0.1033], ["Ga", 0.0, 0.0, 0.1033], ["Ga", 0.1667, 0.3333, 0.1033], ["Ga", 0.3333, 0.6667, 0.1033], ["Ga", 0.3333, 0.1667, 0.1033], ["Ga", 0.5, 0.5, 0.1033], ["Ga", 0.6667, 0.8333, 0.1033], ["Ga", 0.5, 0.0, 0.1033], ["Ga", 0.6667, 0.3333, 0.1033], ["Ga", 0.8333, 0.6667, 0.1033], ["Ga", 0.8333, 0.1667, 0.1033], ["N", 0.1667, 0.6667, 0.116], ["N", 0.3333, 1.0, 0.116], ["N", 0.1667, 0.1667, 0.116], ["N", 0.3333, 0.5, 0.116], ["N", 0.5, 0.8333, 0.116], ["N", 0.5, 0.3333, 0.116], ["N", 0.6667, 0.6667, 0.116], ["N", 0.8333, 1.0, 0.116], ["N", 0.6667, 0.1667, 0.116], ["N", 0.8333, 0.5, 0.116], ["N", 0.0, 0.8333, 0.116], ["N", 1.0, 0.3333, 0.116], ["Ga", 0.1667, 0.6667, 0.1549], ["Ga", 0.3333, 1.0, 0.1549], ["Ga", 0.1667, 0.1667, 0.1549], ["Ga", 0.3333, 0.5, 0.1549], ["Ga", 0.5, 0.8333, 0.1549], ["Ga", 0.5, 0.3333, 0.1549], ["Ga", 0.6667, 0.6667, 0.1549], ["Ga", 0.8333, 1.0, 0.1549], ["Ga", 0.6667, 0.1667, 0.1549], ["Ga", 0.8333, 0.5, 0.1549], ["Ga", 0.0, 0.8333, 0.1549], ["Ga", 1.0, 0.3333, 0.1549], ["N", 0.0, 0.5, 0.1676], ["N", 0.1667, 0.8333, 0.1676], ["N", 0.0, 0.0, 0.1676], ["N", 0.1667, 0.3333, 0.1676], ["N", 0.3333, 0.6667, 0.1676], ["N", 0.3333, 0.1667, 0.1676], ["N", 0.5, 0.5, 0.1676], ["N", 0.6667, 0.8333, 0.1676], ["N", 0.5, 0.0, 0.1676], ["N", 0.6667, 0.3333, 0.1676], ["N", 0.8333, 0.6667, 0.1676], ["N", 0.8333, 0.1667, 0.1676], ["Ga", 0.0, 0.5, 0.2065], ["Ga", 0.1667, 0.8333, 0.2065], ["Ga", 0.0, 0.0, 0.2065], ["Ga", 0.1667, 0.3333, 0.2065], ["Ga", 0.3333, 0.6667, 0.2065], ["Ga", 0.3333, 0.1667, 0.2065], ["Ga", 0.5, 0.5, 0.2065], ["Ga", 0.6667, 0.8333, 0.2065], ["Ga", 0.5, 0.0, 0.2065], ["Ga", 0.6667, 0.3333, 0.2065], ["Ga", 0.8333, 0.6667, 0.2065], ["Ga", 0.8333, 0.1667, 0.2065], ["N", 0.1667, 0.6667, 0.2192], ["N", 0.3333, 1.0, 0.2192], ["N", 0.1667, 0.1667, 0.2192], ["N", 0.3333, 0.5, 0.2192], ["N", 0.5, 0.8333, 0.2192], ["N", 0.5, 0.3333, 0.2192], ["N", 0.6667, 0.6667, 0.2192], ["N", 0.8333, 1.0, 0.2192], ["N", 0.6667, 0.1667, 0.2192], ["N", 0.8333, 0.5, 0.2192], ["N", 0.0, 0.8333, 0.2192], ["N", 1.0, 0.3333, 0.2192], ["H", 0.3333, 1.0, 0.2395], ["H", 0.1667, 0.1667, 0.2395], ["H", 0.3333, 0.5, 0.2395], ["H", 0.5, 0.8333, 0.2395], ["H", 0.6667, 0.6667, 0.2395], ["H", 0.6667, 0.1667, 0.2395], ["H", 0.8333, 0.5, 0.2395], ["H", 0.0, 0.8333, 0.2395], ["H", 1.0, 0.3333, 0.2395], ["Ca", 0.9398, 0.9293, 0.6712], ["Ca", 0.1854, 0.3588, 0.8794], ["O", 0.9324, 0.9158, 0.748], ["O", 0.2738, 0.9397, 0.7518], ["Ca", 0.2037, 0.0418, 0.9173], ["Ca", 0.2746, 0.2585, 0.6715], ["O", 0.1644, 0.0331, 0.6464], ["O", 0.4973, 0.4902, 0.9605], ["O", 0.9639, 0.5709, 0.5928], ["O", 0.8209, 0.3713, 0.6485], ["Ca", 0.9565, 0.7479, 0.9443], ["O", 0.4956, 0.3637, 0.6462], ["O", 0.113, 0.2788, 0.9645], ["O", 0.3007, 0.2805, 0.7507], ["Ca", 0.1184, 0.6896, 0.882], ["Ca", 0.1566, 0.7015, 0.7232], ["Ca", 0.7028, 0.148, 0.619], ["O", 0.6849, 0.0967, 0.8537], ["O", 0.5326, 0.1711, 0.914], ["Ca", 0.1482, 0.0332, 0.7243], ["O", 0.7335, 0.8139, 0.6953], ["O", 0.0513, 0.1476, 0.6993], ["O", 0.155, 0.3624, 0.594], ["O", 0.8241, 0.0294, 0.6464], ["Ca", 0.2756, 0.4483, 0.9399], ["Ca", 0.604, 0.9206, 0.6754], ["O", 0.8675, 0.1678, 0.5937], ["Ca", 0.1654, 0.3733, 0.7235], ["Ca", 0.758, 0.1662, 0.7787], ["Ca", 0.9008, 0.2763, 0.8377], ["Ca", 0.2827, 0.6092, 0.6736], ["O", 0.0006, 0.1634, 0.8593], ["O", 0.0472, 0.8104, 0.6972], ["Ca", 0.3784, 0.7999, 0.7705], ["Ca", 0.9987, 0.9762, 0.8353], ["Ca", 0.5168, 0.3771, 0.9221], ["O", 0.5355, 0.9562, 0.5942], ["Ca", 0.9428, 0.1064, 0.9412], ["O", 0.4078, 0.7892, 0.853], ["O", 0.4876, 0.9963, 0.9623], ["O", 0.9206, 0.6161, 0.9081], ["O", 0.1892, 0.7151, 0.6444], ["O", 0.0492, 0.4871, 0.6965], ["Ca", 0.8317, 0.0371, 0.7255], ["Ca", 0.0891, 0.4923, 0.6167], ["O", 0.6877, 0.3192, 0.9615], ["O", 0.9438, 0.9292, 0.5943], ["O", 0.3973, 0.1735, 0.702], ["O", 0.4706, 0.0126, 0.6448], ["Ca", 0.7473, 0.4924, 0.7763], ["O", 0.2862, 0.2805, 0.9125], ["O", 0.842, 0.0407, 0.8026], ["O", 0.3632, 0.5336, 0.8564], ["O", 0.5738, 0.2666, 0.7518], ["O", 0.7691, 0.083, 0.9672], ["Ca", 0.8293, 0.7058, 0.7239], ["Ca", 0.4972, 0.0443, 0.7263], ["O", 0.1988, 0.4293, 0.802], ["Ca", 0.6065, 0.2661, 0.6733], ["O", 0.8484, 0.3833, 0.801], ["O", 0.7183, 0.1521, 0.699], ["O", 0.681, 0.4615, 0.7018], ["Ca", 0.6029, 0.5849, 0.6749], ["Ca", 0.7568, 0.8277, 0.7799], ["Ca", 0.7281, 0.8204, 0.6193], ["O", 0.9532, 0.9302, 0.9176], ["Ca", 0.0662, 0.8337, 0.7778], ["Ca", 0.8422, 0.3747, 0.7231], ["O", 0.5238, 0.8386, 0.9079], ["Ca", 0.0591, 0.4906, 0.7764], ["O", 0.8545, 0.7055, 0.7965], ["Ca", 0.072, 0.1887, 0.7844], ["Ca", 0.5878, 0.7193, 0.9424], ["O", 0.4622, 0.709, 0.8007], ["Ca", 0.8029, 0.0454, 0.8833], ["Ca", 0.9401, 0.2593, 0.6707], ["O", 0.5808, 0.5656, 0.594], ["Hf", 0.2778, 0.6068, 0.8278], ["Ca", 0.9707, 0.6241, 0.8257], ["O", 0.319, 0.6543, 0.5961], ["O", 0.3053, 0.2277, 0.5926], ["Hf", 0.5063, 0.7017, 0.8788], ["O", 0.5755, 0.605, 0.9043], ["O", 0.1747, 0.3842, 0.6499], ["O", 0.828, 0.7006, 0.6429], ["O", 0.5938, 0.541, 0.7517], ["Ca", 0.3647, 0.4469, 0.6146], ["O", 0.7892, 0.7853, 0.9727], ["O", 0.9377, 0.5838, 0.7472], ["Ca", 0.388, 0.5188, 0.7728], ["O", 0.0008, 0.5738, 0.9637], ["Hf", 0.4936, 0.3695, 0.7269], ["O", 0.3728, 0.6685, 0.9621], ["O", 0.9513, 0.2648, 0.7506], ["O", 0.8203, 0.1925, 0.9183], ["O", 0.2465, 0.8802, 0.5962], ["Ca", 0.9518, 0.4471, 0.9264], ["Ca", 0.3538, 0.1396, 0.7764], ["O", 0.4842, 0.7444, 0.6436], ["O", 0.181, 0.6981, 0.8009], ["Ca", 0.0466, 0.8192, 0.6175], ["Hf", 0.6489, 0.15, 0.9414], ["O", 0.1715, 0.8916, 0.9618], ["O", 0.2629, 0.891, 0.9017], ["O", 0.1502, 0.0485, 0.7987], ["O", 0.693, 0.8189, 0.8623], ["O", 0.2522, 0.584, 0.7481], ["Ca", 0.6183, 0.9079, 0.8288], ["Ca", 0.4737, 0.9933, 0.8814], ["Hf", 0.3801, 0.8242, 0.6201], ["Ca", 0.7128, 0.4775, 0.6179], ["Ca", 0.319, 0.812, 0.9382], ["Ca", 0.3921, 0.1431, 0.6195], ["O", 0.1638, 0.5108, 0.9094], ["O", 0.6099, 0.973, 0.7563], ["Ca", 0.2689, 0.927, 0.6728], ["Ca", 0.8383, 0.7407, 0.8866], ["Ca", 0.9514, 0.5938, 0.6687], ["O", 0.3705, 0.8312, 0.698], ["Ca", 0.042, 0.1494, 0.6149], ["O", 0.3977, 0.4468, 0.7009], ["O", 0.0888, 0.5249, 0.8473], ["O", 0.6214, 0.2757, 0.595], ["O", 0.9958, 0.786, 0.8548]]}, "definitions": "The barrier for holes is the channel's valence edge less the insulator's, and that for electrons is the insulator's conduction edge less the channel's. By our own rule, the glass's valence edge passes over one filled level for every 20 anions, which in oxides usually puts it 0.2 to 0.7 eV under the highest, and with nitrogen can put it further. Its conduction edge passes over up to as many empty levels that are spread over fewer than ten atoms.", "run_times": ["r²SCAN and HSE06 on the channel's crystal (4 atoms): 11 s on 16 vCPUs (Intel Xeon).", "melt, quench and vibrations of the glass with PET-MAD, 6 runs (109 atoms): 2,020 to 2,781 s each on 4 vCPUs (AMD EPYC).", "r²SCAN relaxation of the glass in the DFT code, 6 runs (109 atoms): 121 to 894 s each on 16 vCPUs (AMD EPYC).", "levels of the glass in the DFT code, once with HSE06 and twice with dielectric-dependent PBE0, 6 runs (109 atoms): 330 to 530 s each on 16 vCPUs (AMD EPYC).", "melt and quench of the insulator on the channel with PET-MAD, 10 runs (292 atoms): 1,151 to 2,296 s each on 16 vCPUs (AMD EPYC).", "r²SCAN relaxation of the stack in the DFT code, 10 runs (382 atoms): 377 to 1,140 s each on 16 vCPUs (AMD EPYC, Intel Xeon)."]}